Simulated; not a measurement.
{"formula": "BaLa3Cr3TiO12", "space_group": "Pmmm", "property": "magnetic ordering temperature, exchange couplings and magnons", "method": {"name": "r²SCAN linear response, with a classical Monte Carlo", "program": "The DFT code and UppASD 6.0.2", "known_error": "On insulators it came within a fifth of the measured ordering temperature for 10 of 16 in our first test, but within a quarter for only 3 of 11 in a second, where it gave 0.5 to 5 times the measured one."}, "notes": ["The spins are turned slightly, with all the electrons free to relax, and the energy is mapped on E = −Σ J e·e over pairs of unit vectors, so a positive J favours parallel spins.", "The magnons are from linear spin-wave theory without anisotropy.", "The response is on a k-mesh of 48 points, with 412 empty bands and a smearing of 0.05 eV.", "The response leaves out the U with which the crystal was relaxed.", "The Curie–Weiss temperature is much rougher than an ordering temperature, and can have the wrong sign where couplings compete.", "A coupling's neighbours are the number of such pairs that an atom of its first site has, on average.", "With the same couplings, quantum spins S would have mean-field and Curie–Weiss temperatures (S + 1)/S times as large as these classical ones.", "For Cr, Mn, Fe and Ni, r²SCAN's couplings are about 1.1 to 1.7 times too strong (judging by Alaei et al., arXiv:2504.15764). Classical spins order too low, which partly hides that in the temperature.", "An element's sites are numbered as they come in the structure.", "The remaining notes are on the crystal's structure and ground state.", "In our tests on oxides, the gap in r²SCAN with a U missed measured ones by 0.5 eV on average, and was about as often too wide as too narrow.", "r²SCAN+U can choose the wrong magnetic order, or give one to a crystal that really has none."], "structure": {"cell": {"a": 3.905, "b": 5.549, "c": 11.009}, "sites": [["Ba", "1a", 0, 0, 0], ["La", "1c", 0, 0, 0.5], ["La", "2r", 0, 0.5, 0.2565], ["Cr", "1h", 0.5, 0.5, 0.5], ["Cr", "2s", 0.5, 0, 0.2521], ["Ti", "1f", 0.5, 0.5, 0], ["O", "1e", 0, 0.5, 0], ["O", "1g", 0, 0.5, 0.5], ["O", "2q", 0, 0, 0.2608], ["O", "4v", 0.5, 0.2508, 0.376], ["O", "4v", 0.5, 0.2628, 0.1303]], "relaxed_in": "r²SCAN+U (U = 1 eV on Cr and 1.4 eV on Ti)", "starting_structure": "a calculated one from the Materials Project"}, "values": {"neel_temperature_K": 243, "mean_field_temperature_K": 420, "curie_weiss_temperature_K": -468, "model_keeps_the_order": true, "magnon_bandwidth_meV": 87, "fastest_magnon_speed_km_per_s": 29, "slowest_magnon_speed_km_per_s": 15, "mean_spins_with_what_they_induce_μB": {"Cr1": 2.91, "Cr2": 2.92}, "chief_couplings": [{"pair": "Cr1–Cr2", "distance_Å": 3.89, "neighbours": 4, "spins": "opposed", "J_meV": -22.9}, {"pair": "Cr1–Cr2", "distance_Å": 5.51, "neighbours": 8, "spins": "parallel", "J_meV": -0.7}, {"pair": "Cr1–Cr1", "distance_Å": 3.91, "neighbours": 2, "spins": "opposed", "J_meV": -21.9}, {"pair": "Cr2–Cr2", "distance_Å": 3.91, "neighbours": 2, "spins": "opposed", "J_meV": -26.8}, {"pair": "Cr2–Cr2", "distance_Å": 5.55, "neighbours": 3, "spins": "33% opposed", "J_meV": -2.2}]}, "ground_state": {"method": "r²SCAN+U", "program": "dft", "energy_above_hull_meV_per_atom": 26, "magnetic_order": "antiferromagnetic"}, "notes_on_the_results": {"notes": ["In this calculation it is an insulator.", "All of one atom's couplings add up to: Cr1 +129, Cr2 +95.2 meV. In such a sum each counts as positive where it favours this order. The model fades them out between 7 and 14 Å, and each sum is of the faded ones, though the chief couplings are given whole. In the model, parallel spins lie 114 meV per spin above this order, with the structure held.", "In the model this order is stable against every small turn, so no spiral, canting or other order lies lower."]}, "run_times": {"this_property": ["r²SCAN single point (40 atoms, 32 k-points, spin-polarised, light settings): 23 s on 16 vCPUs (AMD EPYC).", "r²SCAN single point with exchange couplings (40 atoms, 48 k-points, spin-polarised): 14 min on 16 vCPUs (AMD EPYC).", "UppASD, classical Heisenberg Monte Carlo temperature scan with the model's ground state and spin waves (6 spins and 408 couplings per cell, supercells of some thousands of spins): 26 s on 16 vCPUs (AMD EPYC).", "Together these used 4.0 vCPU-hours."]}}